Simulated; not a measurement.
{"fragment": "CH3N(C)CH2CNCH3", "formula": "C5H8N2", "face": "Co(0001)", "about": "Part of a network of reactions for the thermal atomic layer deposition of Co on itself. The slab was cut from the crystal at rev-vdW-DF2's lattice (a = 2.478, c = 4.003 Å), and is 6.0 Å thick, with its lowest 50% of atoms held. It's a magnet in rev-vdW-DF2, with up to 1.7 μB on an atom, and the learned potentials that proposed its structures take no spin. In rev-vdW-DF2's tests of this slab with Cl, CO and an adatom, a finer k-mesh than the energies' moved an energy of adsorption by up to 0.02 eV (1.2%), a wider cell (where the site was the same) by 0.01 eV (0.7%), and more held layers by 0.02 eV (0.9%), where the percentages are of those energies' mean size. r²SCAN+rVV10 makes the clean slab a stronger magnet than rev-vdW-DF2 does (1.80 μB an atom against 1.67), and can stand apart on it: counted from CH₄ and H₂, it puts a C atom 0.67 eV higher, against at most 0.13 on the pure metals without spin.", "method": "Plane-wave PAW DFT. rev-vdW-DF2 made the structures and vibrations, from starts that learned potentials proposed, and r²SCAN+rVV10, optB88-vdW and RPBE are single points on those structures. optB88-vdW is close kin to rev-vdW-DF2, so their agreement shows little, and RPBE has no dispersion, so it binds large fragments too weakly. A star marks what is adsorbed. Each fragment is alone in its cell on a clean face, where a film that grows is crowded and rough. Energies are electronic, with no zero-point energy unless they say so. The slab is Co64, with its lowest 32 atoms held, in a cell of 0.85 nm² by 25 Å, with a dipole correction. Its k-mesh is 2×2 shifted for structures and 3×3 shifted for energies, which are extrapolated from a Gaussian smearing of 0.2 eV. Each energy had a search for lower electronic states. rev-vdW-DF2's also tested for a magnet, and the other methods have spin only where it found one. Free molecules and solids were relaxed in rev-vdW-DF2 too, in cells and meshes of their own, and each method has one cutoff for them and the slab. Atoms count as bonded within 1.22 times the sum of their covalent radii plus 0.1 Å, and hollows of different stacking aren't told apart. Wavenumbers are with the slab held still, so by the reduced mass the stretch of a bond to one of its atoms is too low, by up to about half where that atom is much the lighter.", "search": "The learned potential PET-MAD relaxed 112 starts, which were made by docking it at random sites. It then tried 96 changes to the lowest. Another learned potential relaxed 144 more starts. DFT relaxed 5 of the proposed structures.", "known_errors": ["Against 9 binding energies of H, O and small molecules on Ru, Rh and Ir, derived from measurements, the mean absolute error was 0.33 eV (29% of the mean size) in rev-vdW-DF2, 0.49 (43%) in r²SCAN+rVV10, 0.33 (29%) in optB88-vdW and 0.29 (25%) in RPBE. In rev-vdW-DF2, all of them were too strong. RPBE's error is mostly that of NH₃ and two alkanes, which it binds too weakly or not at all. In rev-vdW-DF2, 7 differences between them of over 0.2 eV (0.61 on average) were 25% off, and 100% had the right sign. So rev-vdW-DF2 missed our pass mark (0.2 eV and 25%, with differences under 50% off and 85% right in sign). Trends between faces are barely tested. No measured case had a halogen, a precursor or a large ligand, or was on Mo or a compound.", "A random 75 early fragments were searched again, about three times as hard and from another seed. In rev-vdW-DF2 that found a state over 0.1 eV lower (3% of a mean formation energy) in 6 of them, by at most 0.8 eV. The larger ones among them had had about 50 to 65 starts on PET-MAD, where later ones have 112."], "first_starts_that_became_something_else_on_PET-MAD": {"CH3NCCH2* + CH3NC*": 4, "cyclo[CCH2N(CH3)CN(CH3)]*": 1}, "formation_energy_eV": {"reaction": "5 CH4(g) + 2 NH3(g) → CH3N(C)CH2CNCH3* + 9 H2(g)", "rev-vdW-DF2": 4.88, "r²SCAN+rVV10": 5.83, "optB88-vdW": 4.92, "RPBE": 7.61, "range": "2.73 eV, 47% of their mean size (0.95 eV without RPBE)", "signs": "agree"}, "in_rev-vdW-DF2": {"bonded": "C to 3 Co (×2); N to 2 Co", "bonds_to_the_slab_Å": {"C1–Co(s)": [1.84, 1.9, 1.9], "C10–Co(s)": [1.88, 2.22, 2.23], "N11–Co(s)": [2.02, 2.02]}, "own_bonds_Å": {"C1–N2": 1.35, "N2–C3": 1.45, "N2–C7": 1.45, "C7–C10": 1.52, "C10–N11": 1.35, "N11–C12": 1.47}, "bader_charge_e": -0.85, "bader_charges_e": {"C1": 0.01, "N2": -1.1, "C3": 0.35, "C7": 0.34, "C10": 0.2, "N11": -1.16, "C12": 0.31}, "work_function_eV": {"clean": 5.21, "with_it": 3.46}, "d_band_centre_of_the_bonded_atoms_when_clean_eV": -1.39, "moment_of_the_cell_μB": {"clean": 106.89, "with_it": 103.71}, "largest_move_of_a_slab_atom_Å": 0.12, "wavenumbers_cm-1": "46 87 101 112 119 170 205 214 250 295 322 353 377 383 464 619 670 883 898 943 1017 1068 1076 1090 1123 1167 1194 1231 1312 1359 1388 1393 1420 1424 1427 1429 1474 2855 2880 2905 2908 2951 2977 3001 3033", "poses_and_their_eV_above_it_on_the_structures_mesh": [["C to 3 Co (×2); N to 2 Co", 0.0], ["C to 3 Co; C to 2 Co; N to 2 Co", 0.08], ["C to 3 Co; C to 2 Co; N to 2 Co", 0.14]], "structure_Å": "C1 0.00 0.00 1.22; N2 0.25 -0.14 2.54; C3 -0.64 0.32 3.60; H4 -1.02 -0.53 4.19; H5 -1.48 0.84 3.13; H6 -0.11 1.02 4.27; C7 1.46 -0.86 2.88; H8 2.13 -0.22 3.49; H9 1.23 -1.76 3.47; C10 2.15 -1.25 1.58; N11 3.33 -1.92 1.59; C12 3.99 -2.30 2.85; H13 4.92 -2.83 2.61; H14 4.24 -1.40 3.43; H15 3.34 -2.97 3.43; Co(s) -1.32 -0.68 0.05; Co(s) 1.22 -0.70 0.04; Co(s) -0.07 1.49 0.05; Co(s) 3.69 -0.61 0.09; Co(s) 2.38 -2.89 0.09"}, "run_times": ["a search for a fragment's poses with the learned potential PET-MAD (79 atoms): 468 s on 16 vCPUs (Intel Xeon).", "relaxations with a learned potential, and not DFT (79 atoms): 26 s on one shared H100.", "rev-vdW-DF2 relaxation of a slab, 6 runs (64 to 79 atoms): 82 to 642 s each on 16 vCPUs (AMD EPYC, Intel Xeon).", "rev-vdW-DF2 single point on a slab, with a search for lower electronic states, 4 runs (64 to 79 atoms): 125 to 431 s each on 16 vCPUs (AMD EPYC, Intel Xeon).", "r²SCAN+rVV10 single point on a slab, with a search for lower electronic states, 2 runs (64 to 79 atoms): 301 to 425 s each on 16 vCPUs (AMD EPYC, Intel Xeon).", "optB88-vdW single point on a slab, with a search for lower electronic states, 2 runs (64 to 79 atoms): 136 to 242 s each on 16 vCPUs (AMD EPYC, Intel Xeon).", "RPBE single point on a slab, with a search for lower electronic states, 2 runs (64 to 79 atoms): 103 to 184 s each on 16 vCPUs (AMD EPYC, Intel Xeon).", "rev-vdW-DF2 force constants of an adsorbate by finite differences in the DFT code, 3 runs (79 atoms): 733 to 1,006 s each on 16 vCPUs (AMD EPYC)."]}